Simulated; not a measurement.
{"formula": "Rh6ZnP4", "space_group": "P-6m2", "property": "electric field gradients and quadrupole couplings", "method": {"name": "r²SCAN", "program": "dft", "known_error": "In our tests on 74 crystals, 83 quadrupole couplings of various elements lay typically 10% from the measured ones, and within 25% four times in five, though small ones can be far off."}, "notes": ["The gradients are for atoms at rest. Vzz is the tensor's principal value of largest size. A coupling is the size of eQVzz/h, for the isotope's tabulated quadrupole moment Q (Stone, IAEA, INDC(NDS)-0833, 2021). A site's number counts its element's sites in the structure's order."], "caution": "Some of these results are doubtful; see the notes after them.", "values": {"sites": {"Rh1": {"Vzz_1e21_V_per_m2": -1.93, "asymmetry": 0.52}, "Rh2": {"Vzz_1e21_V_per_m2": 4.39, "asymmetry": 0.2}, "Zn": {"Vzz_1e21_V_per_m2": 0.69, "asymmetry": 0.0, "Vzz_axis": "along c", "isotope": "67Zn", "quadrupole_coupling_size_MHz": 2.02, "highest_NQR_line_MHz": 0.607}, "P1": {"Vzz_1e21_V_per_m2": 0.55, "asymmetry": 0.0}, "P2": {"Vzz_1e21_V_per_m2": -4.47, "asymmetry": 0.77}}}, "structure": {"cell": {"a": 7.127, "c": 3.395}, "sites": [["Rh", "3j", 0.5328, 0.4672, 0], ["Rh", "3k", 0.1779, 0.8221, 0.5], ["Zn", "1a", 0, 0, 0], ["P", "1c", "1/3", "2/3", 0], ["P", "3k", 0.8102, 0.1898, 0.5]], "relaxed_in": "r²SCAN", "starting_structure": "a calculated one from the Alexandria database"}, "ground_state": {"method": "r²SCAN", "program": "dft", "energy_above_hull_meV_per_atom": 73, "magnetic_order": "none"}, "notes_on_the_results": {"notes": ["At Zn, a coarser mesh of k-points changes the gradient by 5%.", "At Rh1, Rh2, P1 and P2, a coarser mesh of k-points may change the gradient by up to a quarter, or by 0.04 × 10²¹ V/m² where it is small."]}, "run_times": {"this_property": ["r²SCAN single point with electric field gradients, 2 runs (11 atoms): 20 s (735 k-points) and 55 s (1,539 k-points) on 4 vCPUs (AMD EPYC)."]}}